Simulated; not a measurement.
{"formula": "PtCu2Zn5", "space_group": "I4/mmm", "property": "optical response and colour of a metal", "method": {"name": "r²SCAN", "program": "dft", "known_error": "In our tests on 21 metals, its reflectance near 633 nm missed the measured one by 4 percentage points in the median, but by 19 to 28 in copper, TiN and AuAl₂, and in an earlier test by 38 in VN."}, "notes": ["The spectrum is that of independent particles, without local fields or spin–orbit coupling. The free electrons' damping isn't calculated, but taken as 0.1 eV. The transitions between bands are smeared by 0.1 eV, and their lifetimes, which would smooth peaks and dips, are left out.", "A reflectance is a flat surface's at normal incidence, and the colour is that of its mirror reflection in daylight. They and ε are means over polarisations. The film is free-standing and has that mean ε, and the sunlight is AM1.5G. The sphere is far smaller than the wavelength, and a value for a range is a mean over photon energy.", "r²SCAN puts the filled d bands of Cu too high, so any transitions from them begin too low, in a true metal by some tenths of an eV.", "The lowest plasmon is taken as the first energy at which ε₁ rises through zero with an ε₂ under 2, or under 5 if that zero is sharp. The strongest peak of energy loss can lie far higher. Over 8 eV ε₁ often grazes zero, so the plasmon can be many eV wide, and another zero could have counted. Its energy hasn't been tested against measurement."], "structure": {"cell": {"a": 3.879, "c": 14.054}, "sites": [["Pt", "2a", 0, 0, 0], ["Cu", "4e", 0, 0, 0.2496], ["Zn", "2b", 0, 0, 0.5], ["Zn", "8g", 0, 0.5, 0.1321]], "relaxed_in": "r²SCAN", "starting_structure": "a calculated one from the Alexandria database"}, "values": {"unscreened_plasma_energy_of_free_electrons_eV": 7.76, "least_unscreened_plasma_energy_over_polarisations_eV": 7.15, "polarisation_of_plasmon_and_onset": "across c", "lowest_plasmon_eV": 14.13, "interband_onset_eV": null, "reflectance_percent": {"450 nm": 52, "550 nm": 65, "633 nm": 73, "650 nm": 76}, "permittivity_at_633_nm": {"ε1": -12, "ε2": 9.7}, "interband_ε2": {"0.5 eV": 132, "0.75 eV": 50, "1 eV": 21, "1.25 eV": 14, "1.5 eV": 9.7, "2 eV": 9.3, "3 eV": 9.9, "5 eV": 6.9}, "plasmonic_quality_−ε1/ε2_at_633_nm": 1.2, "colour_CIELAB": {"L*": 85, "a*": 1, "b*": 11, "C*": 11}, "sunlight_absorbed_by_an_opaque_piece_percent": 23, "daylight_through_a_10_nm_film_percent": 35, "width_of_hyperbolic_range_eV": 0.0, "absorption_of_a_small_sphere_in_water_um2_per_um3": {"400 to 700 nm": 23, "700 to 1350 nm": 1.8}, "mean_interband_ε2_from_800_to_2500_nm": 36}, "ground_state": {"method": "r²SCAN", "program": "dft", "energy_above_hull_meV_per_atom": 20, "magnetic_order": "none"}, "notes_on_the_results": {"notes": ["The free electrons' plasma energy is 7.76 eV (8.1 across c and 7.2 along c). The plasmon is given for light polarised across c, where the crystal conducts best. With the transitions between bands, the lowest plasmon lies at 14.13 eV, where that polarisation's ε₁ rises through zero and ε₂, with the free electrons' part, is 1.2.", "Up to 8 eV, the mean ε₂ of the transitions between bands has a local peak of 11 at 3.2 eV. For light polarised across c, the ε₂ of the transitions between bands is already over 1 at 0.3 eV, the lowest energy that is looked at, so no onset is given. A clear window, in which it stays under 1 just above the plasmon, is looked for only where the plasmon lies under 5 eV.", "At 633 nm, depending on the polarisation, it reflects 75% across c and 69% along c, a contrast of 6 points.", "The absorption of a small sphere of it in water has no strong, clear peak between 0.5 and 5 eV, but rises to 78 μm² per μm³ by 5 eV. The sphere's plasmon needs ε₁ near −3.5 and a small ε₂."]}, "run_times": {"this_property": ["r²SCAN single point with independent-particle optics (8 atoms, 576 k-points, 39 empty bands, k·p interpolation between the k-points): 9.0 min on 4 vCPUs (AMD EPYC)."]}}